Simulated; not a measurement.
{"formula": "CsKSiSeS2", "space_group": "C2/m", "property": "refractive index and optical absorption", "method": {"name": "r²SCAN+rVV10 by independent particles, moved to HSE06's gap, without excitons, local fields, phonons or spin–orbit coupling", "program": "dft", "known_error": "In our tests on 54 crystals with direct gaps over 1.2 eV, it missed the refractive index measured below the gap by 3% on average, while Abbe numbers were about a quarter too high, and absorption near the edge was often only half the measured."}, "notes": ["The onsets share the error of HSE06's gap. In our tests on 150 semiconductors to which it gave 1 to 4 eV, HSE06 missed the measured gap by 0.3 eV on average, and was up to about 1 eV too narrow in ionic ones.", "Coordinates of k are in the reciprocal axes of the conventional cell.", "The remaining notes are on the crystal's structure and ground state.", "The gap in r²SCAN+rVV10 is typically 20 to 30% too narrow, by our tests."], "structure": {"cell": {"a": 13.539, "b": 6.922, "c": 9.914, "beta": 127.87}, "sites": [["Cs", "4i", 0.2101, 0, 0.8282], ["K", "4i", 0.423, 0, 0.637], ["Si", "4i", 0.1198, 0, 0.1813], ["Se", "4i", 0.1173, 0, 0.4027], ["S", "4g", 0, 0.2331, 0], ["S", "4i", 0.2962, 0, 0.2418]], "relaxed_in": "r²SCAN+rVV10", "starting_structure": "a calculated one from the Open Quantum Materials Database"}, "values": {"refractive_index_at_long_wavelengths": 1.95, "electronic_permittivity": 3.81, "refractive_index_at_589_nm": 2.01, "refractive_index_at_589_nm_by_polarisation": {"along b": 1.92, "nearly perpendicular to the bc plane": 2.03, "at 5° from c": 2.08}, "birefringence_at_long_wavelengths": 0.13, "birefringence_at_589_nm": 0.156, "abbe_number": 22, "onset_of_direct_absorption_at_1_per_μm_eV": 4.0, "onset_above_band_gap_eV": 0.49, "onset_of_direct_absorption_at_10_per_μm_eV": 4.59, "direct_absorption_at_589_nm_per_μm": 0, "efficiency_of_an_ideal_solar_cell_0.5_μm_thick_by_direct_absorption_percent": 0.1}, "ground_state": {"method": "r²SCAN+rVV10", "program": "dft", "energy_above_hull_meV_per_atom": 2, "magnetic_order": "none"}, "notes_on_the_results": {"notes": ["Every transition is moved up by 0.67 eV, which makes the least direct gap 3.61 eV, as in HSE06. The band gap in HSE06 is 3.51 eV, and without phonons nothing is absorbed between the two.", "The transition across r²SCAN+rVV10's least direct gap, at the zone-boundary point k = (1, 0, −0.5), is forbidden or nearly so: its Kane energy 2|p|²/m is under 0.01 eV. The first transition at that point whose mean Kane energy is 1 eV or more lies 1.93 eV higher.", "Direct absorption that is under 1 per μm, but can still matter in a thick piece, begins at the least direct gap of 3.61 eV.", "Some polarisation reaches 1 per μm at 3.94 eV, and at 4.33 eV all of them do, a spread of 0.39 eV. The first polarisation lies at 56° from c and the last along b, 90° apart.", "Up to 11 eV, the mean ε₂, smoothed by 0.1 eV, has a peak of 7.4 at 8.3 eV."]}, "run_times": {"this_property": ["HSE06 single point with band energies (12 atoms, 36 k-points, bands at 4 k-points): 35 s on 16 vCPUs (Intel Xeon).", "r²SCAN+rVV10 single point with independent-particle optics (12 atoms, 48 k-points, 115 bands, k·p interpolation between the k-points): 1.8 min on 4 vCPUs (Intel Xeon).", "r²SCAN+rVV10 single point with independent-particle optics (12 atoms, 48 k-points, 1 k-point for the optics, 27 empty bands): 46 s on 4 vCPUs (Intel Xeon).", "Together these used 19 vCPU-minutes."]}}